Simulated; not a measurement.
{"formula": "Li2IrO3", "space_group": "P-1", "property": "the optical frequencies, with the atoms that move in each", "method": {"name": "lattice dynamics at Γ, starting from the crystal as relaxed in B3LYP", "program": "our DFT code", "run_in": "B3LYP", "as_run": ["Our DFT code calculated the vibrations at Γ by perturbation theory in B3LYP, for the relaxed crystal. The force constants come from a coarser k-mesh than usual, and are corrected by the change that r²SCAN shows between the two."], "in_general": "The harmonic frequencies at the zone centre of the primitive cell are calculated in the ground state's own method and magnetic order, for a metal or an insulator. They leave out the longitudinal shift, anharmonicity and the rest of the zone, so they can't show that a crystal is stable. Against 15 or more crystals' measurements, r²SCAN's and HSE06's highest frequency was typically 2 or 3% off, more if soft. Our DFT code gives the force constants, or VASP the forces on displaced atoms, from which our own scripts take them. The scripts impose the crystal's symmetry and the acoustic sum rule, and find the modes.", "caveats": ["An imaginary frequency means that in B3LYP the crystal would distort along that vibration."]}, "notes": ["Our DFT code calculated the vibrations at Γ by perturbation theory in B3LYP, for the relaxed crystal. The force constants come from a coarser k-mesh than usual, and are corrected by the change that r²SCAN shows between the two."], "caution": "Some of these results are doubtful; see the notes after them.", "values": {"lowest_optical_vibration_at_Γ_in_cm⁻¹": -82, "highest_vibration_at_Γ_without_the_longitudinal_shift_in_cm⁻¹": 688}, "structure": {"cell": {"a": 4.976, "b": 4.992, "c": 5.102, "alpha": 80.68, "beta": 72.91, "gamma": 64.83}, "sites": [["Li", "1a", 0, 0, 0], ["Li", "1f", 0.5, 0, 0.5], ["Li", "2i", 0.1432, 0.6895, 0.504], ["Ir", "2i", 0.347, 0.3466, 0.9978], ["O", "2i", 0.0651, 0.3527, 0.7816], ["O", "2i", 0.2755, 0.9999, 0.2188], ["O", "2i", 0.4026, 0.6838, 0.7425]], "relaxed_in": "B3LYP", "starting_structure": "a calculated one from the Open Quantum Materials Database"}, "notes_on_the_results": {"notes": ["Optical vibrations at Γ in cm⁻¹, each with the element that has the largest share of its kinetic energy: 82i (92% Li), 158 (77% Li), 171 (66% Ir), 193 (43% O), 224 (59% Li), 239 (94% Li), 248 (71% Ir), 255 (76% Ir), 271 (63% Li), 281 (41% Li), 314 (50% Li), 335 (81% Li), 336 (56% Li), 345 (76% O), 358 (76% Li), 379 (53% O), 393 (65% Li), 421 (72% Li), 428 (80% Li), 431 (100% O), 455 (92% O), 466 (65% Li), 484 (62% O), 494 (63% O), 522 (93% O), 531 (95% O), 540 (97% O), 544 (87% O), 548 (99% O), 557 (91% O), 583 (95% O), 679 (91% O), 688 (100% O). In a polar crystal these are the transverse frequencies.", "An imaginary frequency means that in B3LYP the crystal would distort along that vibration. Moving the atoms along the vibration at 82i cm⁻¹ would lower the space group to P1.", "By site, the lowest vibration's kinetic energy is 50% Li3 and 39% Li2.", "With an imaginary vibration, no element's frequency in step with its copies is given, nor the root mean square of all."]}, "run_times": {"this_calculation": ["Our DFT code, B3LYP DFPT Γ-point phonons with their ground state (24 atoms, 24 k-points): 28 min on 16 vCPUs (AMD EPYC).", "Our DFT code, r²SCAN DFPT Γ-point phonons with their ground state, 2 runs (24 atoms): 22 s (24 k-points) and 1.7 min (196 k-points) on 16 vCPUs (AMD EPYC).", "Together these used 8.0 vCPU-hours."]}}